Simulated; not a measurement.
{"formula": "V5W5Cr2", "space_group": "C2/m", "property": "relaxed structure and formation energy", "method": {"name": "r²SCAN", "program": "our DFT code", "known_error": "On alloys and other crystals with few anions or none in our tests, it missed measured formation enthalpies by 0.05 eV per atom and volumes by 1.5% on average. Its competing phases and elements may have used any of our builds. Put on one zero, their energies agreed within 0.13 meV per atom in nine of ten, but about one magnetic run in fifty ended in another state."}, "notes": ["A learned potential took the relaxation's first steps, and DFT finished it. No distortion of lower symmetry was looked for, except any that an order of spins or orbitals brings, so the crystal may be unstable against one.", "The values with spin–orbit coupling rest on a further run, with no atom moved. All the others leave it out. In our tests on six compounds, our DFT code and VASP differed by 0.01 eV per atom on average in the coupling's effect on the formation energy.", "The hull is built from a list of measured and predicted phases of these elements, in the same method. Most of those were relaxed by a learned potential and then loosely by DFT, which in a few left the potential's cell as it was.", "In our tests the cohesive energies of 22 transition metals missed by 0.4 eV per atom on average, and a compound carries its elements' errors in proportion.", "The states at the Fermi level are averaged over about 0.1 eV.", "A label such as V1 counts that element's sites, in the structure's order.", "The formation energy is relative to bcc V, bcc W and antiferromagnetic bcc Cr.", "Our list of phases has no other structure of this formula, so none was compared.", "r²SCAN puts the magnetic metals Cr, Fe and Co too low in energy beside many of their compounds, so one that has been made can seem unstable, most of all where that element is among its competing phases. In our tests, the formation energies of CoSb, Co₂P, Zr₂Co, HfCo₂, FeGe, FeSi and Cr₃Si lay about 0.1 to 0.2 eV per atom above measured ones, but those of Pt's alloys with Cr or Fe (CrPt₃, FePt, FePt₃ and Fe₃Pt) lay about as far below."], "values": {"formation_energy_eV_per_atom": -0.007, "energy_above_hull_meV_per_atom": 62, "cohesive_energy_eV_per_atom": 5.85, "band_gap_eV": 0.0, "states_at_fermi_level_per_eV_per_atom": 0.64, "unenhanced_sommerfeld_coefficient_mJ_per_K2_per_mol_of_atoms": 1.5, "density_g_per_cm3": 12.57, "volume_Å3_per_atom": 14.07, "magnetic_order": "none", "formation_energy_with_spin_orbit_eV_per_atom": 0.004, "band_gap_with_spin_orbit_eV": 0.0, "states_at_fermi_level_with_spin_orbit_per_eV_per_atom": 0.64, "dimensions_of_bonding": 3, "is_polar": false, "nearest_neighbours_Å": {"V–W": 2.58, "V–Cr": 2.59, "W–W": 2.61, "W–Cr": 2.62}, "neighbours": {"V1": "10 W (4 at 2.63, 2 at 3.04 and 4 at 3.06 Å), 2 Cr at 2.66 Å and 2 V at 2.67 Å", "V2": "2 Cr at 2.59 and 2.65 Å, 6 W (3 at 2.60 to 2.62 and 3 at 3.02 to 3.08 Å) and 6 V (3 at 2.67, 1 at 2.98 and 2 at 3.02 Å)", "V3": "7 W (4 at 2.58 to 2.68 and 3 at 3.02 to 3.04 Å), 3 Cr (2 at 2.62 and 1 at 3.06 Å) and 4 V (2 at 2.67 and 2 at 3.02 Å)", "W1": "8 V (2 at 2.58, 4 at 2.60 and 2 at 3.08 Å), 2 W at 2.64 Å and 4 Cr at 3.03 Å", "W2": "5 W (2 at 2.61, 2 at 2.67 and 1 at 3.07 Å), 3 Cr (1 at 2.62 and 2 at 3.06 Å) and 6 V (2 at 2.63, 1 at 2.68 and 3 at 3.04 Å)", "W3": "3 Cr (2 at 2.62 and 1 at 3.07 Å), 8 V (3 at 2.62 to 2.64 and 5 at 3.02 to 3.06 Å) and 3 W (1 at 2.64 and 2 at 2.67 Å)", "Cr": "6 V (5 at 2.59 to 2.66 and 1 at 3.06 Å) and 8 W (3 at 2.62 and 5 at 3.03 to 3.07 Å)"}, "lowest_mixture_of_other_formulas": [{"formula": "VW", "space_group": "Imma", "share_of_atoms": 0.833, "formation_energy_eV_per_atom": -0.083, "structure_is_from": "OQMD"}, {"formula": "Cr", "share_of_atoms": 0.167}], "energy_above_that_mixture_meV_per_atom": 62}, "structure": {"cell": {"a": 9.146, "b": 4.273, "c": 9.202, "beta": 110.19}, "sites": [["V", "2a", 0, 0, 0], ["V", "4i", 0.1627, 0, 0.4998], ["V", "4i", 0.2546, 0, 0.2538], ["W", "2d", 0, 0.5, 0.5], ["W", "4i", 0.3314, 0, 0.9973], ["W", "4i", 0.4152, 0, 0.7469], ["Cr", "4i", 0.0808, 0, 0.7492]], "relaxed_in": "r²SCAN", "before_relaxation": {"source": "a calculated one from the Alexandria database", "space_group": "C2/m", "cell": {"a": 9.19, "b": 4.302, "c": 9.239, "beta": 109.78}, "sites": [["V", "2a", 0, 0, 0], ["V", "4i", 0.1636, 0, 0.4997], ["V", "4i", 0.2535, 0, 0.2534], ["W", "2d", 0, 0.5, 0.5], ["W", "4i", 0.3317, 0, 0.9981], ["W", "4i", 0.4151, 0, 0.7471], ["Cr", "4i", 0.0812, 0, 0.7488]]}}, "notes_on_the_results": {"notes": ["No lower state came from starting with parallel or opposed spins."]}, "run_times": {"relaxation_and_ground_state": ["The learned potential PET-OMat, first guess at the structure, which DFT may not use (12 atoms): 13 s on 4 vCPUs (AMD EPYC).", "Our DFT code, r²SCAN single point, 2 runs (12 atoms): 19 s (192 k-points, light settings) and 32 s (64 k-points, spin-polarised) on 4 vCPUs (AMD EPYC).", "Our DFT code, r²SCAN single point, 18 runs: from 12 s (12 atoms, 192 k-points, spin-polarised, light settings) to 53 s (24 atoms, 96 k-points, spin-polarised, light settings) on 16 vCPUs (AMD EPYC), summing to 6.0 min.", "Our DFT code, r²SCAN relaxation, 8 runs: from 20 s (12 atoms, 240 k-points, 6 steps) to 3.5 min (24 atoms, 108 k-points, spin-polarised, 11 steps) on 16 vCPUs (AMD EPYC), summing to 14 min.", "Our DFT code, r²SCAN single point, 2 runs (12 atoms, 192 k-points, spin-polarised, light settings): 42 s to 2.9 min each on 16 vCPUs (AMD EPYC).", "Our DFT code, r²SCAN single point with band energies (12 atoms, 288 k-points, bands at 424 k-points): 21 s on 16 vCPUs (AMD EPYC).", "Our DFT code, r²SCAN single point with density of states (12 atoms, 144 k-points, 1,152-point k-mesh for the density of states): 14 s on 16 vCPUs (AMD EPYC).", "Our DFT code, r²SCAN+SOC single point with density of states (12 atoms, 144 k-points, 1,152-point k-mesh for the density of states): 59 s on 16 vCPUs (AMD EPYC).", "Together these used 6.9 vCPU-hours."]}}